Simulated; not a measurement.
{"formula": "LaRuSb2", "space_group": "P4/nmm", "property": "relaxed structure and formation energy", "method": {"name": "r²SCAN+rVV10", "program": "dft"}, "notes": ["A learned potential took the relaxation's first steps, and DFT finished it. No distortion of lower symmetry was looked for, except any that an order of spins or orbitals brings, so the crystal may be unstable against one.", "The values with spin–orbit coupling rest on a further run, with no atom moved. All the others leave it out.", "The hull is built from a list of measured and predicted phases of these elements, in the same method. Most of those were relaxed by a learned potential and then loosely by DFT, which in a few left the potential's cell as it was.", "In our tests the cohesive energies of 22 transition metals missed by 0.4 eV per atom on average, and a compound carries its elements' errors in proportion.", "The states at the Fermi level are averaged over about 0.1 eV.", "A label such as Sb1 counts that element's sites, in the structure's order.", "The formation energy is relative to double hcp La, hcp Ru and rhombohedral Sb.", "Our list of phases has no other structure of this formula, so none was compared."], "values": {"formation_energy_eV_per_atom": -0.808, "energy_above_hull_meV_per_atom": 63, "cohesive_energy_eV_per_atom": 4.94, "band_gap_eV": 0.0, "states_at_fermi_level_per_eV_per_atom": 0.43, "unenhanced_sommerfeld_coefficient_mJ_per_K2_per_mol_of_atoms": 1.0, "density_g_per_cm3": 8.02, "volume_Å3_per_atom": 25.02, "magnetic_order": "none", "formation_energy_with_spin_orbit_eV_per_atom": -0.808, "band_gap_with_spin_orbit_eV": 0.0, "states_at_fermi_level_with_spin_orbit_per_eV_per_atom": 0.43, "dimensions_of_bonding": 3, "is_polar": false, "nearest_neighbours_Å": {"Ru–Sb": 2.61, "Sb–Sb": 3.13, "La–Sb": 3.34}, "neighbours": {"La": "8 Sb (4 at 3.34 and 4 at 3.39 Å) and 4 Ru at 3.36 Å [1 more Sb at 3.92 Å]", "Ru": "4 Sb at 2.61 Å, 4 Ru at 3.13 Å and 4 La at 3.36 Å", "Sb1": "4 Sb at 3.13 Å and 4 La at 3.39 Å", "Sb2": "4 Ru at 2.61 Å and 4 La at 3.34 Å [1 more La at 3.92 Å]"}, "lowest_mixture_of_other_formulas": [{"formula": "LaSb", "space_group": "Fm-3m", "share_of_atoms": 0.5, "formation_energy_eV_per_atom": -1.52, "structure_is_from": "the Materials Project"}, {"formula": "RuSb2", "space_group": "Pnnm", "share_of_atoms": 0.375, "formation_energy_eV_per_atom": -0.296, "structure_is_from": "the Materials Project"}, {"formula": "Ru", "share_of_atoms": 0.125}], "energy_above_that_mixture_meV_per_atom": 63}, "structure": {"origin_choice": 2, "cell": {"a": 4.428, "c": 10.21}, "sites": [["La", "2c", 0.25, 0.25, 0.2482], ["Ru", "2a", 0.75, 0.25, 0], ["Sb", "2b", 0.75, 0.25, 0.5], ["Sb", "2c", 0.25, 0.25, 0.8644]], "relaxed_in": "r²SCAN+rVV10", "before_relaxation": {"source": "a calculated one from the Alexandria database", "space_group": "P4/nmm", "origin_choice": 2, "cell": {"a": 4.465, "c": 10.184}, "sites": [["La", "2c", 0.25, 0.25, 0.2468], ["Ru", "2a", 0.75, 0.25, 0], ["Sb", "2b", 0.75, 0.25, 0.5], ["Sb", "2c", 0.25, 0.25, 0.8615]]}}, "notes_on_the_results": {"notes": ["The relaxed crystal is itself among the listed phases, one from Alexandria.", "No lower state came from starting with parallel or opposed spins."], "on_the_method": {"known_error": "On compounds with a large volume per atom in our tests, it missed measured formation enthalpies by 0.06 eV per atom and volumes by 1.7% on average. Its competing phases and elements may have used any of our builds. Put on one zero, their energies agreed within 0.13 meV per atom in nine of ten, but about one magnetic run in fifty ended in another state."}}, "run_times": {"relaxation_and_ground_state": ["The learned potential PET-MAD, first guess at the structure, which DFT may not use (8 atoms): 10 s on 4 vCPUs (Intel Xeon).", "r²SCAN+rVV10 single point, 12 runs: from 6 s (8 atoms, 196 k-points, light settings) to 91 s (16 atoms, 96 k-points, spin-polarised, light settings) on 4 vCPUs, summing to 4.6 min.", "r²SCAN+rVV10 relaxation, 2 runs (8 atoms): 17 s (196 k-points, 6 steps) and 23 s (432 k-points, 5 steps) on 4 vCPUs (Intel Xeon).", "r²SCAN+rVV10 single point with band energies (8 atoms, 256 k-points, bands at 115 k-points): 21 s on 4 vCPUs (AMD EPYC 7R32).", "r²SCAN+rVV10 single point with density of states (8 atoms, 147 k-points, 1,176-point k-mesh for the density of states): 27 s on 4 vCPUs (Intel Xeon Platinum 8259CL).", "r²SCAN+rVV10+SOC single point with density of states (8 atoms, 147 k-points, 1,176-point k-mesh for the density of states): 5 s on one H100 GPU.", "Together these used 25 vCPU-minutes and 5 s of an H100."]}}